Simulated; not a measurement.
{"step": "Ir(cyclo[CCHCHCHCH])(CO)2* → Ir(CO)2* + cyclo[CCHCHCHCH]*", "face": "IrAl(110)", "about": "Part of a network of reactions for the thermal atomic layer deposition of IrAl on itself. The slab was cut from the crystal at rev-vdW-DF2's lattice (a = 3.006 Å), and is 6.5 Å thick, with its lowest 50% of atoms held and Al and Ir outermost. In rev-vdW-DF2 it had the lowest surface energy, by only 1 to 3%, of 8 endings of 5 low-index faces that aren't polar, each in its smallest cell, at chemical potentials midway between those of the film's equilibria with its two neighbouring solids. In rev-vdW-DF2's tests of this slab with Cl, CO and an adatom, a finer k-mesh than the energies' moved an energy of adsorption by up to 0.04 eV (2.2%), a wider cell (where the site was the same) by 0.02 eV (1.0%), and more held layers by 0.08 eV (4.1%), where the percentages are of those energies' mean size.", "method": "Plane-wave PAW DFT in our DFT code. rev-vdW-DF2 made the structures and vibrations, from starts that learned potentials proposed, and r²SCAN+rVV10, optB88-vdW and RPBE are single points on those structures. optB88-vdW is close kin to rev-vdW-DF2, so their agreement shows little, and RPBE has no dispersion, so it binds large fragments too weakly. A star marks what is adsorbed. Each fragment is alone in its cell on a clean face, where a film that grows is crowded and rough. Energies are electronic, with no zero-point energy unless they say so. The slab is Al56Ir56, with its lowest 56 atoms held, in a cell of 1.79 nm² by 25 Å, with a dipole correction. Its k-mesh is 2×2 shifted for structures and 2×2 shifted for energies, which are extrapolated from a Gaussian smearing of 0.2 eV. Each energy had a search for lower electronic states. rev-vdW-DF2's also tested for a magnet, and the other methods have spin only where it found one. Wavenumbers are with the slab held still, so by the reduced mass the stretch of a bond to one of its atoms is too low, by up to about half where that atom is much the lighter. Reactants and products are each at their lowest found, and apart, from runs that aren't among those timed here. Atoms count as bonded within 1.22 times the sum of their covalent radii plus 0.1 Å, and hollows of different stacking aren't told apart.", "search": "The learned potential PET-MAD began 32 scans, and refined the lowest, which it also tried at 24 other places. Another learned potential climbed from 32 copies of the lowest tops. DFT tried 3 of the lowest paths, and a lower one may exist. Moves between sites and conformers are taken to be faster than the step. One calculator jumped between all these structures, which is the likely cause of any warning on its trajectory's energy.", "known_errors": ["Against 15 barriers of small molecules on Ru, Rh, Ir and NiAl, derived from measurements (three are those of functionals that match molecular beams, one of them RPBE), the mean absolute error was 0.41 eV (46% of the mean size) in rev-vdW-DF2, 0.50 (55%) in r²SCAN+rVV10, 0.35 (39%) in optB88-vdW and 0.16 (18%) in RPBE. On average rev-vdW-DF2 put the 7 from the gas 0.56 eV (77%) too low, the 5 splittings on the surface 0.29 eV (31%) too low and the 3 recombinations 0.28 eV (22%) too high. In rev-vdW-DF2, 29 differences between them of over 0.2 eV (0.87 on average) were 58% off, and 86% had the right sign. So rev-vdW-DF2 missed our pass mark (0.2 eV and 25%, with differences under 50% off and 85% right in sign). RPBE met it. Trends between faces are barely tested. No measured case had a halogen, a precursor or a large ligand, or was on Mo or a silicide.", "In all 26 whole reactions that were checked against tabulated enthalpies (of metal halides, carbonyls and RuO₄), all four methods put the way from the gaseous precursor to the film too far uphill, by a mean 1.6 to 1.9 eV a molecule (47% to 57% of the mean size). Their spread doesn't show this error, and how it's shared among the steps is unknown.", "A random 162 steps were searched again on PET-MAD alone, about three times as hard and from another seed. In rev-vdW-DF2 its top was over 0.1 eV lower (about 14% of a typical barrier) in 24, and that much higher in 11. Only 10 of the lower ones were converged saddles that lead to the products, and those were at most 0.5 eV lower.", "As a test of the program alone, VASP made r²SCAN+rVV10 single points on the same structures for 1099 steps of smaller fragments without spin. Its barriers differed from our DFT code's by a mean 0.004 eV (0.6% of their mean size), and by at most 0.03."], "outcome": "The top is a saddle that was converged on DFT's forces, with a negative curvature along its mode. DFT relaxations from its two sides gave the structures before and after it. Those could stop at 0.05 eV/Å, so either may be a shelf and no true minimum.", "top_above_the_reactants_eV": {"rev-vdW-DF2": 1.02, "r²SCAN+rVV10": 1.16, "optB88-vdW": 0.93, "RPBE": 0.88, "range": "0.28 eV, 28% of their mean size (0.23 eV without RPBE)"}, "reaction_energy_eV": {"rev-vdW-DF2": 0.54, "r²SCAN+rVV10": 0.57, "optB88-vdW": 0.42, "RPBE": 0.29, "range": "0.28 eV, 62% of their mean size (0.15 eV without RPBE)", "signs": "agree"}, "rates": {"about": "By transition-state theory, at kT/h over the highest in free energy of the top and the two sides, with no tunnelling, diffusion or count of equivalent paths. Where two fragments meet, a constant is per site, and is to be multiplied by both coverages. The adsorbate's atoms vibrate harmonically on a rigid slab, with imaginary modes and those under 50 cm⁻¹ raised to that, which understates the entropy of what is loosely bound.", "°C": [200, 300, 400], "forward": {"rev-vdW-DF2_zero_point_change_to_the_top_eV": -0.04, "rev-vdW-DF2_prefactor_over_the_top_at_300_°C_per_s": "1.6e+13", "log10_rate_constant_per_s": {"rev-vdW-DF2": [2.8, 4.6, 5.9], "r²SCAN+rVV10": [1.3, 3.4, 4.9], "optB88-vdW": [3.7, 5.4, 6.6], "RPBE": [4.3, 5.9, 7.0], "range": [3.0, 2.5, 2.1], "range_without_RPBE": [2.4, 2.0, 1.7]}}, "backward": {"rev-vdW-DF2_zero_point_change_to_the_top_eV": -0.03, "rev-vdW-DF2_prefactor_over_the_top_at_300_°C_per_s": "2.6e+12", "log10_rate_constant_per_s": {"rev-vdW-DF2": [7.7, 8.5, 9.1], "r²SCAN+rVV10": [6.5, 7.5, 8.3], "optB88-vdW": [7.3, 8.3, 8.9], "RPBE": [6.5, 7.5, 8.3], "range": [1.2, 1.0, 0.8], "range_without_RPBE": [1.2, 1.0, 0.8]}}}, "in_rev-vdW-DF2": {"apart": {"Ir(cyclo[CCHCHCHCH])(CO)2*": "Ir to 2 Al and 2 Ir; C to 1 Ir (×4); C to 1 Al", "Ir(CO)2*": "Ir to 2 Al and 2 Ir", "cyclo[CCHCHCHCH]*": "C to 1 Al and 1 Ir; C to 1 Al; C to 1 Ir"}, "along_the_path": {"before": {"eV_against_the_top_on_the_structures_mesh": -0.94, "parting_Ir1–C2_Å": 2.07, "bonded": "Ir to 2 Al and 2 Ir; C to 1 Ir (×4); C to 1 Al"}, "top": {"eV_against_the_top_on_the_structures_mesh": 0.0, "parting_Ir1–C2_Å": 2.75, "bonded": "Ir to 2 Al and 2 Ir; C to 1 Al and 1 Ir; C to 1 Ir (×2)"}, "after": {"eV_against_the_top_on_the_structures_mesh": -0.29, "parting_Ir1–C2_Å": 3.43, "bonded": "Ir to 2 Al and 2 Ir; C to 1 Al and 1 Ir; C to 1 Al; C to 1 Ir (×2)"}}, "at_the_top": {"bonds_to_the_slab_Å": {"Ir1–Al(s)": [2.44, 2.56], "Ir1–Ir(s)": [2.8, 2.91], "C2–Ir(s)": [2.08], "C2–Al(s)": [2.54], "C9–Ir(s)": [2.21], "C13–Ir(s)": [2.17]}, "own_bonds_Å": {"C2–C3": 1.43, "C3–C5": 1.43, "C5–C7": 1.39, "C2–C9": 1.5, "C7–C9": 1.46, "Ir1–C11": 1.89, "C11–O12": 1.16, "Ir1–C13": 1.94, "C13–O14": 1.18}, "bader_charge_e": -1.37, "bader_charges_e": {"Ir1": -0.42, "C2": -0.28, "C3": -0.17, "C5": -0.04, "C7": -0.06, "C9": -0.12, "C11": 0.94, "O12": -1.1, "C13": 0.8, "O14": -1.1}, "work_function_eV": {"clean": 5.18, "with_it": 5.24}, "d_band_centre_of_the_bonded_atoms_when_clean_eV": -1.7, "largest_move_of_a_slab_atom_Å": 0.19, "wavenumbers_cm-1": "190i 36 56 60 75 88 101 107 126 193 210 238 319 339 395 443 467 476 491 560 601 728 763 795 799 811 889 964 1017 1046 1079 1133 1215 1270 1356 1430 1787 1989 2964 3097 3111 3127", "structure_Å": "Ir1 0.00 0.00 1.81; C2 2.33 -1.45 1.72; C3 2.91 -2.52 2.48; H4 2.51 -3.53 2.56; C5 4.09 -2.05 3.14; H6 4.74 -2.68 3.76; C7 4.29 -0.72 2.84; H8 5.07 -0.07 3.24; C9 3.23 -0.27 1.95; H10 2.75 0.68 2.22; C11 0.01 -0.93 3.45; O12 -0.04 -1.50 4.45; C13 -1.22 1.48 2.07; O14 -1.84 2.12 2.86; Al(s) 1.37 0.95 -0.14; Al(s) -1.26 -1.04 0.00; Ir(s) -1.15 1.71 -0.09; Ir(s) 1.39 -1.69 -0.12; Al(s) 3.80 -2.71 0.07; Ir(s) 3.80 -0.03 -0.17"}}, "notes": ["Whatever has over nine atoms other than H is in a wider cell than the rest. Each energy is taken against its own cell's clean slab."], "doubts": ["Some of these results are doubtful; see the notes after them."], "notes_on_the_results": {"doubts": ["Ir(cyclo[CCHCHCHCH])(CO)2* has a ring that lies on the slab, and holds its Ir by only one carbon, so it's well on the way to splitting."]}, "run_times": ["a search for a fragment's poses with the learned potential PET-MAD (126 atoms): 1,600 s on 16 vCPUs (Intel Xeon).", "a search for a step's saddles with the learned potential PET-MAD (126 atoms): 1,500 s on 16 vCPUs (Intel Xeon).", "rev-vdW-DF2 search for a saddle and its ends in our DFT code, with the learned potential PET-MAD choosing the steps, 2 runs (126 atoms): 940 to 1,333 s each on 16 vCPUs (AMD EPYC, Intel Xeon).", "rev-vdW-DF2 relaxation of a slab in our DFT code (112 atoms): 81 s on 16 vCPUs (AMD EPYC).", "rev-vdW-DF2 single point on a slab in our DFT code, with a search for lower electronic states, 3 runs (112 to 126 atoms): 57 to 543 s each on 16 vCPUs (AMD EPYC).", "r²SCAN+rVV10 single point on a slab in our DFT code, with a search for lower electronic states, 2 runs (112 to 126 atoms): 224 to 245 s each on 16 vCPUs (AMD EPYC).", "optB88-vdW single point on a slab in our DFT code, with a search for lower electronic states, 2 runs (112 to 126 atoms): 75 to 117 s each on 16 vCPUs (AMD EPYC, Intel Xeon).", "RPBE single point on a slab in our DFT code, with a search for lower electronic states, 2 runs (112 to 126 atoms): 47 to 50 s each on 16 vCPUs (AMD EPYC).", "searches for saddles and their ends with a learned potential, and not DFT (126 atoms): 11 s on one shared H100.", "rev-vdW-DF2 force constants of an adsorbate by finite differences in our DFT code, 3 runs (126 atoms): 665 to 1,248 s each on 16 vCPUs (AMD EPYC, Intel Xeon)."]}